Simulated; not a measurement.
{"formula": "Ca2InSbAs", "space_group": "P2_1/m", "property": "electric field gradients and quadrupole couplings", "method": {"name": "r²SCAN+rVV10", "program": "dft", "known_error": "In our tests on 74 crystals, 83 quadrupole couplings of various elements lay typically 10% from the measured ones, and within 25% four times in five, though small ones can be far off."}, "notes": ["The gradients are for atoms at rest. Vzz is the tensor's principal value of largest size. A coupling is the size of eQVzz/h, for the isotope's tabulated quadrupole moment Q (Stone, IAEA, INDC(NDS)-0833, 2021). A site's number counts its element's sites in the structure's order.", "Spin–orbit coupling is left out, which can move the gradients at and beside In and Sb. In our tests it moved some heavy elements' by next to nothing, and Bi's in Bi₂Se₃ by over half."], "caution": "Some of these results are doubtful; see the notes after them.", "structure": {"cell": {"a": 8.37, "b": 4.331, "c": 8.339, "beta": 115.86}, "sites": [["Ca", "2e", 0.0493, 0.25, 0.3328], ["Ca", "2e", 0.5678, 0.25, 0.7033], ["In", "2e", 0.6255, 0.25, 0.0938], ["Sb", "2e", 0.147, 0.25, 0.9904], ["As", "2e", 0.7201, 0.25, 0.4419]], "relaxed_in": "r²SCAN+rVV10", "starting_structure": "a calculated one from the Alexandria database"}, "values": {"sites": {"Ca1": {"Vzz_1e21_V_per_m2": 1.75, "asymmetry": 0.36, "isotope": "43Ca", "quadrupole_coupling_size_MHz": 1.73, "highest_NQR_line_MHz": 0.366}, "Ca2": {"Vzz_1e21_V_per_m2": -0.35, "asymmetry": 0.3, "isotope": "43Ca", "quadrupole_coupling_size_MHz": 0.347, "highest_NQR_line_MHz": 0.074}, "In": {"Vzz_1e21_V_per_m2": -4.94, "asymmetry": 0.42, "isotope": "115In", "quadrupole_coupling_size_MHz": 92.1, "highest_NQR_line_MHz": 15.1}, "Sb": {"Vzz_1e21_V_per_m2": -30.3, "asymmetry": 0.53, "isotope": "121Sb", "quadrupole_coupling_size_MHz": 398, "highest_NQR_line_MHz": 114}, "As": {"Vzz_1e21_V_per_m2": 13.0, "asymmetry": 0.4, "Vzz_axis": "towards a neighbouring In", "isotope": "75As", "quadrupole_coupling_size_MHz": 97.5, "highest_NQR_line_MHz": 50.0}}}, "ground_state": {"method": "r²SCAN+rVV10", "program": "dft", "energy_above_hull_meV_per_atom": 74, "magnetic_order": "none"}, "notes_on_the_results": {"notes": ["By Löwdin's projections, As's p orbital along the axis of Vzz holds 1.22 electrons, and the two across it 1.48 each on average. These counts move charge from anions to cations, so they compare only between sites with like neighbours, and to about 0.03 electron. In our tests such counts followed large changes of a gradient, but not always those of about 10%.", "At Ca1, Ca2, In and Sb, a coarser mesh of k-points may change the gradient by up to a quarter, or by 0.04 × 10²¹ V/m² where it is small."]}, "run_times": {"this_property": ["r²SCAN+rVV10 single point with electric field gradients, 2 runs (10 atoms): 24 s (756 k-points) and 34 s (1,440 k-points) on 16 vCPUs (AMD EPYC).", "r²SCAN+rVV10 single point (10 atoms, 336 k-points): 22 s on 16 vCPUs (AMD EPYC).", "Together these used 21 vCPU-minutes."]}}